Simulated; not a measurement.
{"formula": "MnF4", "space_group": "I4_1md", "property": "effective masses", "method": {"name": "r²SCAN+U without spin–orbit coupling or phonons, as the bare bands' conductivity masses, averaged over each edge's carriers at 300 K", "program": "The DFT code and BoltzTraP2 26.3.1"}, "notes": ["A carrier's mass is the harmonic mean over directions.", "The distance to the next band is the least at one k-point, among the states within 0.1 eV of the edge.", "A density-of-states mass is that of one band with both spins which would hold as many carriers.", "The moments are held in their order, which a real crystal may have lost at 300 K. Another order, even of nearly the same energy, can halve or double a heavy mass.", "These masses can depend strongly on the U, and with the same U two codes differed by a quarter in one of our tests. Real carriers in such a crystal may hop as small polarons, which are left out.", "Coordinates of k are in the reciprocal axes of the conventional cell.", "The remaining notes are on the crystal's structure and ground state.", "In our tests on five chlorides and bromides, the gap in r²SCAN with a U was up to 1.5 eV too narrow. We have tested no fluoride, whose gap may be several eV too narrow.", "r²SCAN+U can choose the wrong magnetic order, or give one to a crystal that really has none."], "caution": "Some of these results are doubtful; see the notes after them.", "values": {"electron_mass_mₑ": 4.9, "electron_masses_by_direction_mₑ": {"in the ab plane": 3.6, "along c": 16}, "electron_density_of_states_mass_mₑ": 4.9, "effective_density_of_conduction_states_at_300_K_per_cm3": 2.7e+20, "conduction_bottom_at": "near k = (0, 0, 0.7)", "distance_to_the_next_conduction_band_of_its_spin_eV": 0.05, "distance_to_the_conduction_bottom_of_the_other_spin_eV": 1.11, "hole_mass_mₑ": 7.3, "hole_masses_by_direction_mₑ": {"in the ab plane": 7.5, "along c": 6.9}, "hole_density_of_states_mass_mₑ": 4.1, "effective_density_of_valence_states_at_300_K_per_cm3": 2.1e+20, "valence_top_at": "Γ", "distance_to_the_next_valence_band_of_its_spin_eV": 0.26, "distance_to_the_valence_top_of_the_other_spin_eV": 0.65}, "structure": {"cell": {"a": 6.323, "c": 5.707}, "sites": [["Mn", "4a", 0, 0, 0], ["F", "8b", 0, 0.2004, 0.7998], ["F", "8b", 0, 0.206, 0.2543]], "relaxed_in": "r²SCAN+U (U = 1.7 eV on Mn)", "starting_structure": "a calculated one from the Alexandria database"}, "ground_state": {"method": "r²SCAN+U", "program": "dft", "energy_above_hull_meV_per_atom": 0, "magnetic_order": "ferromagnetic"}, "notes_on_the_results": {"notes": ["The gap of these bands, 2.31 eV, is well under HSE06's, 3.93, but HSE06 can overstate the gaps of such compounds, so either may be the nearer."], "on_the_method": {"known_error": "We have no test on magnets or on bands as narrow as its electrons' and holes', whose masses depend strongly on the functional and the U, and whose real carriers often hop as small polarons."}}, "run_times": {"this_property": ["r²SCAN+U single point with band energies, 5 runs (10 atoms, 8×8×8 k-mesh, spin-polarised): from 13 s (bands at 71 k-points) to 40 s (bands at 320 k-points) on 16 vCPUs (Intel Xeon), summing to 2.4 min.", "r²SCAN+U single point with band energies (10 atoms, 8×8×8 k-mesh, bands at 2 k-points, spin-polarised): 54 s on 4 vCPUs (Intel Xeon).", "BoltzTraP2, band interpolation and Boltzmann transport (10 atoms, 4 bands, 373 irreducible k-points): 6 s on 4 vCPUs (AMD EPYC).", "Together these used 43 vCPU-minutes."]}}